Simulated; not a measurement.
{"material": "amorphous SiO₂/largely crystalline HfO₂ with an oxide layer of 75% P and 25% Nb", "family": "dipole layers between amorphous silica and largely crystalline hafnia", "design": {"dopant": "Nb", "codopant": "P", "share": 75}, "added_cations_1e14_per_cm2": {"Nb": 1.81, "P": 5.44}, "method": "Learned potentials made this structure. NEP89 quenched the two films, and PET-MAD relaxed them, and then, with every mass set to 25 u, melted the middle of the stack at 5000 K, held it at 3200 K for 4.5 ps, cooled it to 1400 K in 9 ps and then to 100 K, and relaxed it. r²SCAN at 500 eV (PAW, Γ point, dipole correction) then relaxed it for up to 12 steps, towards 0.12 eV/Å. Atoms tagged 0 stayed where the potentials put them, and those tagged 2 moved as one body. The undoped stacks' and crystalline oxides' values were calculated beforehand in the DFT code, with the same PAW files. A threshold shift is the vacuum step of a blank, which is the same stack with a layer of HfO₂, less this stack's. Each film's order is measured by the strongest Bragg peak of its outermost 12 cations, which is 1 in a perfect crystal. With only that many atoms, even a glass has a sizeable peak by chance. They are mostly atoms that are held during the melt, so either film can be less ordered nearer the layer. A cell counts only if a chain of bonds to oxygen joins the silica to the hafnia. By our own rule, a bond is within 1.25 times the sum of two covalent radii, or 3.1 Å for Ag, Cd, Hg, Tl, Pb, Bi and Po. This test wasn't applied to the blank's cells, or to those of the check against measurements. In trials with P alone, no chain of bonds joined the silica to the hafnia in 3 of 16 cells. The shift of such a cell is that of two separate faces with the oxide between them, and not of a bonded gate stack.", "check_against_measurements": "This method missed its check: for six elements, differences between mean shifts were 0.32 V off, where 0.25 was allowed and predicting no change gives 0.44. That supports a large change's direction, and not its size. The other quantities are unchecked. No measured shift was compared for Nb. No measured shift was compared for P.", "limits": "There is no silicon channel, gate metal or fixed charge, and the layer was put at the interface by hand. The potentials have no explicit long-range electrostatics. PET-MAD's energies favour large dipoles more than r²SCAN's do, so it probably exaggerates differences between layers. The slab's free faces can set its gap. The melt's height is fixed by an assumed volume for each oxide, which the added thickness mostly repeats.", "zero_of_the_shifts": "The blank only adds HfO₂ to HfO₂, which should shift nothing, yet its vacuum step lies 0.26 ± 0.05 V from that of the stack with no layer, for an unknown cause. So the zero of these shifts is unsure by about that much, and those from the blank were mostly more negative than the measured ones.", "threshold_shift_of_all_cells_V": {"mean": -0.595, "standard_error": 0.086, "cells": 114, "mean_from_the_stack_with_no_layer": -0.318}, "r2SCAN": {"vacuum_step_hafnia_less_silica_eV": -1.516, "slab_gap_eV": 3.35, "highest_filled_state_shares": {"O": 0.95, "Si": 0.01, "Hf": 0.01, "P": 0.03, "Nb": 0.0}, "lowest_empty_state_shares": {"O": 0.3, "Si": 0.0, "Hf": 0.01, "P": 0.02, "Nb": 0.66}, "threshold_shift_V": 0.541, "largest_force_left_eV_per_angstrom": 0.059, "dopants": {"Nb": {"effective_coordination_number": 3.55, "oxygen_bond_angstrom": 1.866, "share_of_its_oxygens_on_Si": 0.11, "share_of_its_oxygens_on_Hf": 0.22}, "P": {"effective_coordination_number": 3.93, "oxygen_bond_angstrom": 1.534, "share_of_its_oxygens_on_Si": 0.09, "share_of_its_oxygens_on_Hf": 0.7}}, "strongest_Bragg_peak_of_the_outermost": {"Hf": 1.0, "Si": 0.56}, "fewest_bonds_to_cut_to_part_the_films": 5, "Si_O_Si_bridges": 46, "oxygens_on_one_Si": 4, "O_O_bonds": 0}, "structure_from_the_learned_potentials": {"cell_angstrom": [10.5, 10.5, 30.0], "elements": "O O O O O O Si O Si Si Si O O O O O Si Si Si O O O O O O Si Si Si O O O Si O O O O Si O O O O Si O O O O Si Si O O Si Si O O Si O O O O O Si Si Si Si O O O Si O O O Si O O Hf O O Hf O Hf O O O Hf O Hf O O O O Hf O Hf Hf Hf Hf O O O O O O Hf O O O Hf O Hf O O O O Hf O O Hf Hf O O O Hf O O Hf O Hf O O O Hf Hf O O O Hf Hf O O O O Hf O O O O P O Nb O P O O P O O O O P O O O O O Nb O P O O P O O", "tags": "1011100110110100010100100110001000010111100100001000111100111110010101012111221222212211122121112112112221111211222212122112211221112212211122211111111111111111111111111111", "positions_angstrom": [[7.664, 2.59, 9.675], [5.072, 6.774, 6.35], [5.844, 5.706, 9.547], [7.968, 4.246, 11.575], [0.468, 8.363, 11.831], [7.881, 7.636, 6.012], [1.552, 8.604, 6.355], [6.128, 8.012, 10.858], [4.253, 5.45, 9.586], [4.148, 9.952, 6.187], [8.311, 0.184, 11.423], [3.667, 6.599, 10.591], [2.979, 3.093, 6.257], [3.104, 2.472, 12.075], [3.766, 5.393, 8.079], [9.77, 1.144, 8.444], [4.413, 2.364, 6.488], [6.8, 8.229, 12.319], [8.202, 1.289, 8.848], [3.82, 4.04, 10.193], [1.189, 4.68, 7.839], [5.832, 3.13, 6.18], [1.914, 0.08, 11.934], [2.469, 7.542, 7.219], [9.342, 5.638, 5.291], [0.614, 6.82, 11.449], [3.314, 0.858, 11.819], [9.357, 4.074, 5.738], [6.7, 7.83, 8.204], [0.802, 9.751, 7.218], [0.924, 6.626, 9.851], [0.252, 5.694, 8.7], [4.373, 0.968, 5.64], [9.897, 6.681, 7.699], [2.63, 5.498, 5.756], [8.144, 6.596, 10.078], [3.447, 0.871, 8.641], [7.674, 1.529, 12.041], [0.769, 9.757, 9.703], [5.691, 3.036, 11.629], [9.793, 6.001, 11.913], [7.42, 2.819, 6.46], [1.883, 1.278, 8.458], [4.119, 4.947, 12.622], [0.444, 3.66, 5.65], [4.423, 2.023, 8.077], [1.805, 4.212, 6.382], [0.62, 0.262, 8.458], [7.91, 9.36, 12.217], [3.784, 10.035, 7.78], [9.432, 7.019, 6.159], [6.34, 7.835, 6.626], [4.194, 0.407, 13.073], [9.788, 4.704, 9.592], [6.686, 7.084, 9.635], [1.761, 6.098, 12.322], [8.34, 2.939, 5.052], [7.462, 1.465, 7.393], [8.819, 7.095, 15.44], [3.798, 0.667, 10.242], [4.187, 3.582, 11.703], [8.862, 5.318, 10.769], [3.334, 6.285, 12.15], [3.541, 6.37, 6.805], [8.438, 3.956, 7.136], [7.85, 0.043, 9.839], [2.795, 9.296, 5.482], [7.224, 2.844, 11.221], [5.598, 9.187, 6.062], [9.89, 0.374, 11.492], [0.24, 7.899, 5.616], [0.639, 9.88, 11.311], [7.952, 3.078, 22.93], [0.934, 2.724, 18.004], [4.396, 6.627, 20.538], [6.147, 3.82, 17.44], [7.952, 10.08, 22.93], [4.113, 1.325, 23.427], [3.313, 3.089, 18.8], [1.448, 6.574, 24.522], [7.996, 1.327, 24.887], [10.48, 6.576, 23.128], [10.479, 3.076, 23.13], [7.935, 2.867, 20.818], [2.743, 4.824, 24.898], [1.448, 3.074, 24.523], [1.387, 9.064, 20.554], [2.776, 6.732, 19.335], [9.159, 1.338, 21.336], [7.995, 4.826, 24.885], [6.703, 3.073, 24.517], [4.043, 8.396, 21.327], [9.366, 4.825, 23.414], [2.957, 3.176, 20.818], [6.454, 2.255, 16.08], [8.163, 10.162, 20.73], [0.302, 1.324, 24.943], [9.974, 6.526, 19.493], [9.6, 10.27, 19.13], [5.556, 1.323, 24.948], [7.124, 9.233, 19.276], [5.461, 0.531, 16.573], [1.449, 10.073, 24.523], [0.301, 4.826, 24.944], [2.702, 6.578, 22.941], [7.637, 1.267, 17.564], [0.056, 4.547, 19.127], [8.924, 4.712, 21.225], [6.023, 0.149, 18.551], [10.478, 10.074, 23.131], [3.83, 1.408, 21.345], [4.292, 10.03, 19.147], [5.226, 10.074, 23.135], [6.702, 6.573, 24.516], [2.743, 1.328, 24.899], [5.555, 8.323, 24.948], [3.841, 0.75, 15.087], [9.366, 1.325, 23.415], [1.202, 4.026, 20.542], [2.701, 3.079, 22.94], [7.953, 6.578, 22.93], [8.209, 6.508, 20.682], [9.322, 4.372, 14.32], [2.743, 8.327, 24.897], [4.115, 8.324, 23.425], [9.105, 8.34, 21.136], [0.084, 8.492, 19.358], [5.555, 4.824, 24.948], [7.995, 8.326, 24.884], [9.152, 3.026, 19.208], [3.066, 10.118, 20.669], [9.588, 1.475, 17.873], [0.301, 8.323, 24.945], [5.226, 3.074, 23.135], [6.811, 1.163, 20.233], [6.703, 10.073, 24.517], [9.366, 8.324, 23.414], [1.269, 7.97, 17.797], [6.32, 6.819, 20.597], [6.281, 3.822, 19.963], [5.227, 6.573, 23.133], [4.113, 4.824, 23.426], [2.701, 10.08, 22.941], [4.02, 4.793, 21.278], [7.714, 5.449, 18.743], [10.238, 10.082, 14.038], [0.38, 0.621, 14.834], [5.05, 6.987, 14.987], [4.885, 5.581, 16.373], [1.324, 5.452, 17.768], [9.235, 2.997, 14.984], [3.33, 6.798, 16.922], [2.017, 1.11, 19.461], [4.548, 8.173, 14.183], [4.984, 2.338, 14.854], [2.877, 1.351, 17.02], [3.87, 9.157, 15.071], [7.886, 2.328, 14.673], [6.399, 4.685, 18.713], [6.678, 5.191, 15.428], [10.485, 0.575, 16.343], [9.326, 3.132, 16.497], [10.374, 2.143, 14.377], [3.661, 7.614, 13.044], [8.087, 5.933, 14.434], [7.317, 6.827, 12.918], [2.174, 6.722, 17.913], [5.18, 5.671, 18.529], [5.764, 8.796, 13.46], [2.325, 2.026, 18.231], [3.817, 4.401, 15.859], [1.876, 0.826, 14.68]]}, "structure_after_r2SCAN": {"cell_angstrom": [10.5, 10.5, 30.0], "elements": "O O O O O O Si O Si Si Si O O O O O Si Si Si O O O O O O Si Si Si O O O Si O O O O Si O O O O Si O O O O Si Si O O Si Si O O Si O O O O O Si Si Si Si O O O Si O O O Si O O Hf O O Hf O Hf O O O Hf O Hf O O O O Hf O Hf Hf Hf Hf O O O O O O Hf O O O Hf O Hf O O O O Hf O O Hf Hf O O O Hf O O Hf O Hf O O O Hf Hf O O O Hf Hf O O O O Hf O O O O P O Nb O P O O P O O O O P O O O O O Nb O P O O P O O", "tags": "1011100110110100010100100110001000010111100100001000111100111110010101012111221222212211122121112112112221111211222212122112211221112212211122211111111111111111111111111111", "positions_angstrom": [[7.673, 2.588, 9.675], [5.072, 6.774, 6.35], [5.844, 5.671, 9.534], [8.034, 4.194, 11.602], [0.394, 8.346, 11.77], [7.881, 7.636, 6.012], [1.552, 8.604, 6.355], [6.187, 8.01, 10.811], [4.249, 5.42, 9.6], [4.148, 9.952, 6.187], [8.373, 0.159, 11.408], [3.719, 6.553, 10.663], [2.979, 3.093, 6.257], [3.184, 2.339, 12.098], [3.766, 5.393, 8.079], [9.77, 1.144, 8.444], [4.413, 2.364, 6.488], [6.947, 8.143, 12.235], [8.202, 1.289, 8.848], [3.799, 4.005, 10.201], [1.189, 4.68, 7.839], [5.832, 3.13, 6.18], [2.018, -0.038, 11.908], [2.469, 7.542, 7.219], [9.342, 5.638, 5.291], [0.64, 6.813, 11.457], [3.423, 0.734, 11.801], [9.357, 4.074, 5.738], [6.7, 7.83, 8.204], [0.802, 9.751, 7.218], [0.953, 6.58, 9.866], [0.252, 5.694, 8.7], [4.373, 0.968, 5.64], [9.897, 6.681, 7.699], [2.63, 5.498, 5.756], [8.161, 6.53, 10.032], [3.447, 0.871, 8.641], [7.659, 1.474, 12.019], [0.756, 9.775, 9.714], [5.718, 3.058, 11.599], [9.827, 5.944, 11.908], [7.42, 2.819, 6.46], [1.883, 1.278, 8.458], [4.061, 4.83, 12.662], [0.444, 3.66, 5.65], [4.423, 2.023, 8.077], [1.805, 4.212, 6.382], [0.62, 0.262, 8.458], [8.058, 9.278, 12.148], [3.784, 10.035, 7.78], [9.432, 7.019, 6.159], [6.34, 7.835, 6.626], [4.395, 0.228, 12.961], [9.81, 4.668, 9.574], [6.699, 7.042, 9.608], [1.801, 6.195, 12.378], [8.34, 2.939, 5.052], [7.462, 1.465, 7.393], [8.835, 6.657, 15.177], [3.851, 0.626, 10.208], [4.185, 3.51, 11.699], [8.891, 5.277, 10.745], [3.387, 6.231, 12.224], [3.541, 6.37, 6.805], [8.438, 3.956, 7.136], [7.893, 0.031, 9.832], [2.795, 9.296, 5.482], [7.239, 2.808, 11.222], [5.598, 9.187, 6.062], [9.944, 0.421, 11.53], [0.24, 7.899, 5.616], [0.663, 9.874, 11.334], [8.566, 3.018, 22.782], [1.437, 2.635, 17.904], [4.953, 6.551, 20.393], [6.693, 3.828, 17.294], [8.565, 10.019, 22.783], [4.727, 1.264, 23.279], [3.845, 3.074, 18.617], [2.062, 6.514, 24.374], [8.609, 1.266, 24.739], [11.094, 6.516, 22.98], [11.093, 3.015, 22.982], [8.494, 2.799, 20.682], [3.356, 4.764, 24.75], [2.062, 3.014, 24.375], [1.992, 9.017, 20.347], [3.323, 6.648, 19.2], [9.738, 1.289, 21.191], [8.609, 4.766, 24.737], [7.316, 3.013, 24.369], [4.644, 8.337, 21.178], [9.979, 4.765, 23.267], [3.536, 3.089, 20.663], [6.876, 2.232, 15.852], [8.754, 10.111, 20.566], [0.916, 1.264, 24.795], [10.538, 6.494, 19.368], [10.174, 10.247, 18.982], [6.17, 1.263, 24.8], [7.722, 9.173, 19.105], [5.95, 0.489, 16.438], [2.062, 10.013, 24.375], [0.915, 4.765, 24.796], [3.316, 6.517, 22.793], [8.11, 1.297, 17.406], [0.576, 4.491, 19.074], [9.525, 4.66, 21.054], [6.611, 0.09, 18.382], [11.092, 10.014, 22.984], [4.464, 1.348, 21.208], [4.877, 9.99, 19.005], [5.84, 10.014, 22.987], [7.316, 6.513, 24.368], [3.356, 1.267, 24.752], [6.169, 8.263, 24.8], [4.271, 0.581, 15.01], [9.979, 1.264, 23.267], [1.777, 3.959, 20.438], [3.314, 3.018, 22.792], [8.567, 6.518, 22.782], [8.78, 6.469, 20.546], [9.664, 4.116, 14.013], [3.357, 8.266, 24.749], [4.728, 8.264, 23.278], [9.696, 8.3, 21.0], [0.656, 8.452, 19.189], [6.169, 4.764, 24.8], [8.608, 8.265, 24.737], [9.662, 2.986, 19.06], [3.676, 10.062, 20.533], [10.062, 1.445, 17.708], [0.915, 8.263, 24.797], [5.84, 3.014, 22.987], [7.397, 1.105, 20.076], [7.316, 10.013, 24.369], [9.98, 8.264, 23.267], [1.823, 7.86, 17.638], [6.886, 6.737, 20.471], [6.84, 3.759, 19.813], [5.84, 6.513, 22.986], [4.727, 4.764, 23.279], [3.314, 10.02, 22.793], [4.606, 4.713, 21.132], [8.268, 5.417, 18.607], [10.635, 9.909, 13.933], [0.801, 0.443, 14.72], [5.572, 6.801, 14.949], [5.348, 5.309, 16.271], [1.833, 5.34, 17.685], [9.704, 2.804, 14.787], [3.836, 6.598, 16.773], [2.62, 1.13, 19.409], [4.894, 7.977, 14.257], [5.399, 2.149, 14.634], [3.358, 1.251, 16.923], [4.295, 8.976, 15.189], [8.397, 2.021, 14.571], [6.955, 4.659, 18.594], [6.889, 4.599, 14.98], [10.877, 0.43, 16.216], [9.871, 3.046, 16.279], [10.868, 1.959, 14.206], [3.873, 7.419, 13.231], [8.248, 5.551, 14.036], [7.402, 6.681, 12.718], [2.702, 6.597, 17.787], [5.717, 5.617, 18.417], [5.984, 8.687, 13.432], [2.846, 1.987, 18.116], [4.218, 4.134, 15.885], [2.301, 0.584, 14.633]]}, "notes_on_the_results": {"note": "This is one small cell. Its step scatters from cell to cell by 0.6 to 1.2 V, depending on the layer, so only the mean of many is a prediction. A state's shares are as the DFT code divides it among the atoms, and another division would give other shares. In 30 of the 114 cells in the mean, cutting 3 bonds or fewer would part the two films. The other 84 have a mean shift of −0.62 ± 0.10 V."}, "run_times": ["melt and quench of 2 cells with the learned potential PET-MAD, 64 runs (172 atoms): 2,128 to 6,033 s each on 4 vCPUs (AMD EPYC, Intel Xeon).", "r²SCAN relaxation, 127 runs (172 atoms): 105 to 955 s each on 16 vCPUs (AMD EPYC, Intel Xeon).", "HSE06 single point, 3 runs (172 atoms): 422 to 523 s each on 16 vCPUs (AMD EPYC, Intel Xeon)."]}